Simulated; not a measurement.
{"formula": "Rb2CeAg2S4", "space_group": "C2/m", "property": "effective masses", "method": {"name": "r²SCAN+rVV10 without spin–orbit coupling or phonons, as the bare bands' conductivity masses, averaged over each edge's carriers at 300 K", "program": "The DFT code and BoltzTraP2 26.3.1"}, "notes": ["A carrier's mass is the harmonic mean over directions.", "The distance to the next band is the least at one k-point, among the states within 0.1 eV of the edge.", "Values are capped at 50 mₑ. A heavier mass is only rough, and the interpolation's noise can make it far too light.", "Coordinates of k are in the reciprocal axes of the conventional cell.", "The remaining notes are on the crystal's structure and ground state.", "r²SCAN leaves the 4f electron of trivalent Ce at the Fermi level, which can make an insulator a metal. A partly filled 4f shell has several states in r²SCAN, and a calculation can end in one that is up to 0.1 eV per atom above the lowest.", "r²SCAN+rVV10 puts Cu's and Ag's filled d levels too high, so such a compound's gap is typically 0.6 to 1.1 eV too narrow, and can close."], "caution": "Some of these results are doubtful; see the notes after them.", "values": {"electron_mass_mₑ": 23, "electron_masses_by_direction_mₑ": {"along b": 8.0, "at 5° from c": "over 50", "at 5° from the normal to the bc plane": "over 50"}, "electron_density_of_states_mass_mₑ": 28, "effective_density_of_conduction_states_at_300_K_per_cm3": 3.8e+21, "conduction_bottom_at": "zone-boundary point k = (0.5, 0.5, −0.5)", "distance_to_the_next_conduction_band_eV": 0.0, "hole_mass_mₑ": 1.5, "hole_masses_by_direction_mₑ": {"along b": 0.56, "along a": 7.8, "normal to the ab plane": "over 50"}, "hole_density_of_states_mass_mₑ": 3.7, "effective_density_of_valence_states_at_300_K_per_cm3": 1.8e+20, "valence_top_at": "Γ", "distance_to_the_next_valence_band_eV": 0.35}, "structure": {"cell": {"a": 14.985, "b": 4.14, "c": 7.806, "beta": 109.79}, "sites": [["Rb", "4i", 0.1352, 0, 0.5662], ["Ag", "4i", 0.3201, 0, 0.0173], ["Ce", "2a", 0, 0, 0], ["S", "4i", 0.1922, 0, 0.1869], ["S", "4i", 0.4887, 0, 0.231]], "relaxed_in": "r²SCAN+rVV10", "starting_structure": "a calculated one from the Alexandria database"}, "ground_state": {"method": "r²SCAN+rVV10", "program": "dft", "energy_above_hull_meV_per_atom": 0, "magnetic_order": "none"}, "notes_on_the_results": {"notes": ["Electrons, whose edge lies at the zone-boundary point k = (0.5, 0.5, −0.5): 7.98 mₑ along b, 430 at 5° from c and 2200 at 5° from the normal to the bc plane, with a harmonic mean of 23.4. Their density-of-states mass, with all bands and valleys, is 28.3 mₑ. At the edge's own wavevector, the next band lies 0.02 eV higher. Among the states within 0.1 eV of the edge, that vertical distance falls to zero.", "Holes, whose edge lies at Γ: 0.56 mₑ along b, 7.83 along a and 90 normal to the ab plane, with a harmonic mean of 1.55. Their density-of-states mass, with all bands and valleys, is 3.75 mₑ. At the edge's own wavevector, the next band lies 0.54 eV lower. Among the states within 0.1 eV of the edge, that vertical distance falls to about 0.35 eV.", "The gap of these bands, 0.56 eV, is well under HSE06's with spin–orbit coupling, 1.30, so their edges may be other states than the real ones, or have other shapes.", "The conduction band may be cerium's 4f, which r²SCAN misplaces.", "The remaining notes are on the crystal's structure and ground state.", "Its Ce comes out tetravalent, with no moment, which is doubtful in a compound without N, O, F or Cl: in our tests Ce was trivalent in all 30 such compounds that had a gap and a measured structure, though most of their formulas ask for that. So the real crystal, if it exists, may have moments on Ce, and then a narrower gap or none, whatever the method's usual error."], "on_the_method": {"known_error": "We have no test on bands as narrow as its electrons', whose masses depend strongly on the functional, and whose real carriers often hop as small polarons."}}, "run_times": {"this_property": ["r²SCAN+rVV10 single point with band energies, 5 runs (9 atoms, 108 k-points): from 6 s (bands at 72 k-points) to 19 s (bands at 320 k-points) on 16 vCPUs, summing to 65 s.", "BoltzTraP2, band interpolation and Boltzmann transport (9 atoms, 9 bands, 583 irreducible k-points): 10 s on 4 vCPUs (AMD EPYC).", "Together these used 18 vCPU-minutes."]}}